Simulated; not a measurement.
{"formula": "Ti3P2S8", "space_group": "P-3m1", "property": "phonon spectrum", "method": {"name": "harmonic phonons by finite displacements in r²SCAN+rVV10", "program": "Our DFT code for the forces and phonopy 4.13 for the interpolation, with our own scripts for the force constants and sums", "known_error": "In our tests of r²SCAN, 11 of 136 crystals with a measured structure had an imaginary mode, and in 7 crystals whose lowest mode was at 20i to 73i cm⁻¹, VASP's lay within 9 cm⁻¹ of it."}, "notes": ["The force constants are from frozen waves at 4 distinct wavevectors, on a superlattice that is at least 13 Å across. The softest waves were calculated again with more k-points.", "The electrons are smeared by 0.15 eV, which weakens any anomaly that comes from the Fermi surface.", "The zone's boundary is listed only where a wave doubles the cell.", "The k-points can move a metal's low modes far: in our tests a denser mesh raised one by half in one metal, and made a large imaginary one real in another.", "The spectrum is that of this magnetic state, and weak moments that the real metal lacks could hide an instability.", "The dispersion's lines are in the reciprocal axes of the conventional cell, and run from Γ up to the wave that doubles the primitive cell. A point with * is interpolated, which is least sure for the lowest branches, and can make a real mode imaginary.", "A negative frequency is an imaginary one.", "The remaining notes are on the crystal's structure and ground state.", "Without a U, r²SCAN+rVV10 can turn an insulating sulfide or selenide with moments into a metal, as r²SCAN did GaV₄S₈ in our tests, though most such metals had no gap in HSE06 either.", "r²SCAN+rVV10 can give a metal moments that are too large, or that the real one lacks, and can choose the wrong order."], "caution": "Some of these results are doubtful; see the notes after them.", "structure": {"cell": {"a": 6.932, "c": 7.063}, "sites": [["Ti", "3e", 0.5, 0, 0], ["P", "2d", "1/3", "2/3", 0.3465], ["S", "2d", "1/3", "2/3", 0.8092], ["S", "6i", 0.1725, 0.8275, 0.2159]], "relaxed_in": "r²SCAN+rVV10", "starting_structure": "a calculated one from the Open Quantum Materials Database"}, "values": {"has_imaginary_modes": true, "most_imaginary_frequency_cm-1": -27, "most_imaginary_at": "A", "highest_frequency_cm-1": 460, "optical_frequencies_at_gamma_cm-1": [67, 67, 74, 74, 112, 140, 140, 156, 160, 160, 175, 225, 225, 226, 226, 230, 230, 236, 236, 256, 264, 264, 282, 288, 288, 299, 299, 312, 329, 391, 417, 419, 430, 430, 458, 458], "frequencies_at_zone_boundary_cm-1": {"A": [-27, -27, 46, 74, 74, 78, 78, 112, 138, 138, 146, 160, 160, 174, 222, 225, 225, 227, 227, 230, 236, 236, 256, 262, 262, 265, 289, 289, 299, 299, 310, 332, 398, 417, 418, 430, 430, 457, 457], "L": [35, 52, 53, 73, 79, 81, 85, 114, 119, 119, 132, 152, 159, 185, 191, 223, 225, 226, 235, 246, 247, 248, 254, 257, 259, 270, 270, 282, 289, 293, 317, 327, 354, 415, 415, 438, 442, 444, 458], "M": [36, 41, 42, 74, 81, 92, 98, 112, 118, 119, 123, 155, 160, 196, 202, 222, 224, 226, 235, 244, 247, 249, 254, 256, 260, 269, 270, 283, 290, 300, 315, 328, 354, 415, 416, 435, 440, 447, 460]}, "dispersion_cm-1": {"(ζ, 0, 0)": {"ζ = 0": [0, 0, 0, 67, 67, 74, 74, 111, 140, 140, 156, 160, 160, 175, 225, 225, 226, 226, 230, 230, 236, 236, 256, 264, 264, 282, 288, 288, 299, 299, 312, 329, 391, 417, 419, 430, 430, 458, 458], "ζ = 1/8*": [-5, 19, 29, 65, 66, 77, 78, 111, 138, 139, 154, 156, 159, 178, 223, 223, 227, 229, 229, 230, 236, 237, 255, 262, 263, 282, 287, 288, 297, 298, 313, 327, 386, 416, 418, 431, 431, 457, 458], "ζ = 1/4*": [9, 34, 48, 64, 70, 80, 86, 111, 131, 135, 144, 155, 158, 185, 218, 222, 223, 229, 232, 234, 239, 242, 252, 260, 260, 278, 285, 289, 292, 296, 317, 322, 376, 416, 417, 433, 434, 454, 459], "ζ = 1/2": [36, 41, 42, 74, 81, 92, 98, 112, 118, 119, 123, 155, 160, 196, 202, 222, 224, 226, 235, 244, 247, 249, 254, 256, 260, 269, 270, 283, 290, 300, 315, 328, 354, 415, 416, 435, 440, 447, 460]}, "(ζ, ζ, 0)": {"ζ = 0": [0, 0, 0, 67, 67, 74, 74, 111, 140, 140, 156, 160, 160, 175, 225, 225, 226, 226, 230, 230, 236, 236, 256, 264, 264, 282, 288, 288, 299, 299, 312, 329, 391, 417, 419, 430, 430, 458, 458], "ζ = 1/12*": [-5, 22, 33, 65, 66, 78, 78, 111, 138, 139, 154, 154, 159, 179, 223, 223, 226, 229, 229, 230, 237, 238, 254, 262, 262, 282, 287, 288, 296, 298, 314, 327, 385, 416, 418, 431, 431, 456, 458], "ζ = 1/3*": [39, 39, 45, 82, 82, 91, 91, 114, 114, 125, 139, 139, 159, 197, 197, 220, 228, 228, 236, 236, 244, 253, 254, 257, 257, 275, 276, 276, 284, 308, 308, 339, 339, 415, 415, 433, 446, 446, 458], "ζ = 1/2": [36, 41, 42, 74, 81, 92, 98, 112, 118, 119, 123, 155, 160, 196, 202, 222, 224, 226, 235, 244, 247, 249, 254, 256, 260, 269, 270, 283, 290, 300, 315, 328, 354, 415, 416, 435, 440, 447, 460]}, "(0, 0, ζ)": {"ζ = 0": [0, 0, 0, 67, 67, 74, 74, 111, 140, 140, 156, 160, 160, 175, 225, 225, 226, 226, 230, 230, 236, 236, 256, 264, 264, 282, 288, 288, 299, 299, 312, 329, 391, 417, 419, 430, 430, 458, 458], "ζ = 1/4*": [-20, -20, 32, 71, 71, 76, 76, 112, 139, 139, 151, 160, 160, 175, 225, 225, 226, 227, 227, 230, 236, 236, 256, 263, 263, 273, 289, 289, 299, 299, 310, 333, 394, 417, 419, 430, 430, 457, 457], "ζ = 1/2": [-27, -27, 46, 74, 74, 78, 78, 112, 138, 138, 146, 160, 160, 174, 222, 225, 225, 227, 227, 230, 236, 236, 256, 262, 262, 265, 289, 289, 299, 299, 310, 332, 398, 417, 418, 430, 430, 457, 457]}}, "density_of_states": {"bin_width_cm-1": 25, "percent_of_modes": [1, 5, 4, 7, 5, 5, 4, 4, 6, 14, 10, 10, 4, 2, 2, 1, 5, 6, 4], "percent_imaginary": 0.3}, "mean_frequency_cm-1": null, "zero_point_energy_meV_per_atom": null, "vibrational_entropy_J_per_K_mol_atoms": null, "isochoric_heat_capacity_J_per_K_mol_atoms": null}, "ground_state": {"method": "r²SCAN+rVV10", "program": "our DFT code", "energy_above_hull_meV_per_atom": 128, "magnetic_order": "ferromagnetic"}, "notes_on_the_results": {"notes": ["There are imaginary modes at 1 of the 4 wavevectors that were calculated. The lowest calculated mode is 27i cm⁻¹ at A. It has 56% of its kinetic energy on S, 27% on Ti and 17% on P, and moves the atoms mostly perpendicular to c. So in r²SCAN the crystal would distort at 0 K, but that functional can invent such a mode in a magnetic metal. In our test it gave a stable ferromagnet (hcp Co) a mode of about 250i cm⁻¹ in two codes, where PBEsol has a real one at 266 cm⁻¹.", "The sums over the modes don't count as values, since they need every mode to be real. With every imaginary mode, which is 0.3% of all, taken as a real one of the same size, the sums over the zone give a mean frequency of 233 cm⁻¹, a zero-point energy of 43.3 meV per atom, and at 298 K an entropy of 28.4 and a heat capacity of 22.0 J/(K·mol of atoms). The lowest gap in the spectrum runs from 55 to 64 cm⁻¹.", "The forces are those of its calculated ferromagnetic order at 0 K."]}, "run_times": {"this_property": ["Our DFT code, r²SCAN+rVV10 single point, 74 runs (spin-polarised): from 16 s (13 atoms, 144 k-points) to 6.8 min (26 atoms, 192 k-points) on 16 vCPUs, summing to 3.3 h.", "phonopy, phonon spectrum and thermal properties from given force constants (13 atoms): 2 s on 4 vCPUs (AMD EPYC).", "phonopy, phonon density of states from given force constants (13 atoms): 2 s on 4 vCPUs (AMD EPYC).", "phonopy, phonon dispersion from given force constants (13 atoms): 2 s on 4 vCPUs (AMD EPYC).", "Together these used 53 vCPU-hours."]}}